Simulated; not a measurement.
{"formula": "FeOs2Be3", "space_group": "P6_3/mmc", "property": "electric field gradients and quadrupole couplings", "method": {"name": "r²SCAN", "program": "dft", "known_error": "These runs use the DFT code's usual PAW data, as the ground state did."}, "notes": ["The gradients are for atoms at rest. Vzz is the tensor's principal value of largest size. A coupling is the size of eQVzz/h, for the isotope's tabulated quadrupole moment Q (Stone, IAEA, INDC(NDS)-0833, 2021).", "Spin–orbit coupling is left out, which can move the gradients at and beside Os. In our tests it moved some heavy elements' by next to nothing, and Bi's in Bi₂Se₃ by over half.", "We haven't compared a gradient at Os with measurement, so the known error doesn't cover it.", "The gradients are those of the magnetic state, whose order, uneven filling of the orbitals or slight distortion can give a site a gradient or an asymmetry that the structure's symmetry forbids. Where it makes a site's atoms differ, the largest is given. An NQR line leaves out the hyperfine field of that order, which would split it.", "The remaining notes are on the crystal's structure and ground state.", "r²SCAN puts the magnetic metals Cr, Fe and Co too low in energy beside many of their compounds, so one that has been made can seem unstable, most of all where that element is among its competing phases.", "r²SCAN can give a metal moments that are too large, or that the real one lacks, and can choose the wrong order."], "caution": "Some of these results are doubtful; see the notes after them.", "values": {"sites": {"Fe": {"Vzz_1e21_V_per_m2": -1.24, "asymmetry": 0.0}, "Os": {"Vzz_1e21_V_per_m2": 6.8, "asymmetry": 0.0, "Vzz_axis": "along c (towards a neighbouring Os)", "isotope": "189Os", "quadrupole_coupling_size_MHz": 141, "highest_NQR_line_MHz": 70.7}, "Be": {"Vzz_1e21_V_per_m2": 0.18, "asymmetry": 0.27, "isotope": "9Be", "quadrupole_coupling_size_MHz": 0.23, "highest_NQR_line_MHz": 0.117}}}, "structure": {"cell": {"a": 4.447, "c": 7.102}, "sites": [["Fe", "2a", 0, 0, 0], ["Os", "4f", "1/3", "2/3", 0.0607], ["Be", "6h", 0.8275, 0.655, 0.25]], "relaxed_in": "r²SCAN", "starting_structure": "a calculated one, made by putting other elements into a structure from the Materials Project or the Crystallography Open Database and relaxing it with the learned potential PET-OMat"}, "ground_state": {"method": "r²SCAN", "program": "dft", "energy_above_hull_meV_per_atom": 119, "magnetic_order": "antiferromagnetic"}, "notes_on_the_results": {"notes": ["By Löwdin's projections in the DFT code, Os's d orbitals hold 6.82 electrons, and dxy + dx²−y² − (dxz + dyz)/2 − dz² is −0.02, with z along the axis of Vzz. These counts move charge from anions to cations, so they compare only between sites with like neighbours, and to about 0.03 electron. A positive imbalance makes Vzz more positive, but uneven p orbitals, which aren't counted, often outweigh it.", "At Fe and Be, a coarser mesh of k-points may change the gradient by up to a quarter, or by 0.04 × 10²¹ V/m² where it is small."]}, "run_times": {"this_property": ["r²SCAN single point with electric field gradients (12 atoms, 1,764 k-points, spin-polarised): 2.0 min on 4 vCPUs (Intel Xeon).", "r²SCAN single point with electric field gradients on a coarser k-mesh as a check (12 atoms, 847 k-points, spin-polarised): 2.3 min on 4 vCPUs (Intel Xeon).", "r²SCAN single point (12 atoms, 1,008 k-points, spin-polarised): 47 s on 16 vCPUs (Intel Xeon).", "Together these used 30 vCPU-minutes."]}}